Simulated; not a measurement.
{"formula": "MnTi3(PO4)6", "space_group": "R3", "property": "Bader charges", "method": {"name": "r²SCAN+U (U = 1.7 eV on Mn and 1.4 eV on Ti), with Bader's analysis of the density", "program": "our DFT code", "known_error": "In our tests on over 100 crystals, our DFT code's and VASP's mean charges of an element differed by 0.01 e in the median, and by about 0.3 e at most, in perchlorates, where our DFT code's match a calculation with all the electrons."}, "notes": ["Sites are numbered by element in the order of the structure's list, and are given only where an element's atoms differ by 0.05 e or more.", "A range is over the atoms of one site, which the magnetic order or its distortion makes unlike.", "A Bader charge is not an oxidation state: in a salt it's usually smaller, and in an alloy it also counts how the atoms share the space.", "Our own script averages the atoms' charges, and gives any maximum of the density on a bond between two like atoms of a non-metal or metalloid to those atoms.", "Electrons between the atoms, as in an electride, count as an atom's unless the density has a maximum there.", "The remaining notes are on the crystal's structure and ground state.", "r²SCAN+U can choose the wrong magnetic order, or give one to a crystal that really has none."], "caution": "The crystal's structure or ground state is in some doubt; see the notes after the results.", "values": {"mean_charges_e": {"Mn": 2.16, "Ti": 2.52, "P": 3.91, "O": -1.38}, "charges_of_unlike_sites_e": {"O1": -1.41, "O2": -1.42, "O3": -1.39, "O4": -1.34, "O5": -1.41, "O6": -1.43, "O7": {"from": -1.4, "to": -1.33}, "O8": {"from": -1.36, "to": -1.28}}, "mean_basin_volumes_Å3": {"Mn": 6.5, "Ti": 6.7, "P": 2.8, "O": 15.9}}, "structure": {"cell": {"a": 8.403, "c": 21.808}, "sites": [["Mn", "3a", 0, 0, 0.0009], ["Ti", "3a", 0, 0, 0.2156], ["Ti", "3a", 0, 0, 0.4932], ["Ti", "3a", 0, 0, 0.7114], ["P", "9b", 0.0045, 0.281, 0.1028], ["P", "9b", 0.0092, 0.7167, 0.6041], ["O", "9b", -0.0165, 0.8023, 0.2645], ["O", "9b", 0.0204, 0.8219, 0.546], ["O", "9b", 0.0707, 0.2205, 0.7571], ["O", "9b", 0.0677, 0.2087, 0.0483], ["O", "9b", 0.1488, 0.4829, 0.1089], ["O", "9b", 0.1536, 0.4789, 0.8283], ["O", "9b", 0.1749, 0.7136, 0.3249], ["O", "9b", 0.2018, 0.7443, 0.6162]], "relaxed_in": "r²SCAN+U (U = 1.7 eV on Mn and 1.4 eV on Ti)", "starting_structure": "a calculated one from the Alexandria database"}, "ground_state": {"method": "r²SCAN+U", "program": "our DFT code", "energy_above_hull_meV_per_atom": 74, "magnetic_order": "ferromagnetic", "kind_of_order_is_decided_in_this_method": false}, "notes_on_the_results": {"notes": ["The basins leave out 4% of the cell, where the density is under 0.001 electrons per bohr³.", "The remaining notes are on the crystal's structure and ground state.", "The magnetic order is undecided, since the lowest states are too close to rank with confidence.", "A distortion to a lower symmetry strains the crystal by up to 0.3% and shifts atoms by up to 0.08 Å, which is averaged out in the structure that is given.", "The ground state's Fermi level lies about 0.2 eV below a gap of about 1.9 eV, with 2 holes between them for every 34 atoms.", "The crystal comes out as a metal with its U, which suits insulators: a U favours moments, and an order of charges or orbitals that would open a gap can be missed."]}, "run_times": {"this_property": ["Our DFT code, r²SCAN+U single point with Bader charges (34 atoms, 6×6×6 k-mesh, spin-polarised): 7.3 min on 16 vCPUs (AMD EPYC)."]}}